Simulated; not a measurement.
{"formula": "C11H12Cl3N2O2PS", "space_group": "P-1", "property": "effective masses", "method": {"name": "r²SCAN+rVV10 without spin–orbit coupling or phonons, as the bare bands' conductivity masses, averaged over each edge's carriers at 300 K", "program": "The DFT code and BoltzTraP2 26.3.1"}, "notes": ["A carrier's mass is the harmonic mean over directions.", "The distance to the next band is the least at one k-point, among the states within 0.1 eV of the edge.", "A density-of-states mass gives the effective density of states at 300 K, and can lie under the conductivity mass where a band isn't parabolic.", "Values are capped at 50 mₑ. A heavier mass is only rough, and the interpolation's noise can make it far too light.", "Coordinates of k are in the reciprocal axes of the conventional cell.", "The remaining notes are on the crystal's structure and ground state.", "In a crystal of molecules, the gap in r²SCAN+rVV10 was typically 35 to 45% narrower than by G₀W₀ in our tests."], "values": {"electron_mass_mₑ": 7.1, "electron_masses_by_direction_mₑ": {"at 14° from a": 3.6, "at 11° from [01−1]": 11, "at 24° from the normal to the ac plane": 19}, "electron_density_of_states_mass_mₑ": 6.6, "effective_density_of_conduction_states_at_300_K_per_cm3": 4.2e+20, "conduction_bottom_at": "Γ", "distance_to_the_next_conduction_band_eV": 0.0, "hole_mass_mₑ": 33, "hole_masses_by_direction_mₑ": {"at 5° from [101]": 16, "at 21° from [110]": "over 50", "at 30° from the normal to the ac plane": "over 50"}, "hole_density_of_states_mass_mₑ": 11, "effective_density_of_valence_states_at_300_K_per_cm3": 9.2e+20, "valence_top_at": "zone-boundary point k = (0.5, 0, −0.5)", "distance_to_the_next_valence_band_eV": 0.15}, "structure": {"cell": {"a": 7.503, "b": 7.799, "c": 13.809, "alpha": 101.6, "beta": 100.45, "gamma": 104.68}, "sites": [["C", "2i", 0.0217, 0.2501, 0.0403], ["C", "2i", 0.0492, 0.8519, 0.8095], ["C", "2i", 0.0716, 0.3573, 0.6812], ["C", "2i", 0.1361, 0.1829, 0.1908], ["C", "2i", 0.2847, 0.1623, 0.2687], ["C", "2i", 0.3094, 0.2485, 0.3714], ["C", "2i", 0.3675, 0.3139, 0.0922], ["C", "2i", 0.3966, 0.0505, 0.2419], ["C", "2i", 0.4393, 0.8821, 0.5815], ["C", "2i", 0.4473, 0.2266, 0.4458], ["C", "2i", 0.4668, 0.9715, 0.6834], ["H", "2i", 0.1016, 0.6817, 0.081], ["H", "2i", 0.1168, 0.9016, 0.7538], ["H", "2i", 0.1453, 0.3401, 0.932], ["H", "2i", 0.16, 0.3742, 0.7566], ["H", "2i", 0.2213, 0.3337, 0.3924], ["H", "2i", 0.3314, 0.8985, 0.5233], ["H", "2i", 0.37, 0.2734, 0.0122], ["H", "2i", 0.3727, 0.9745, 0.1634], ["H", "2i", 0.383, 0.0611, 0.7046], ["H", "2i", 0.4682, 0.5897, 0.2446], ["H", "2i", 0.462, 0.2564, 0.1359], ["H", "2i", 0.4665, 0.2951, 0.5252], ["P", "2i", 0.4613, 0.5657, 0.1388], ["O", "2i", 0.3246, 0.6549, 0.0931], ["O", "2i", 0.3379, 0.3806, 0.8724], ["N", "2i", 0.0213, 0.2958, 0.9537], ["N", "2i", 0.1757, 0.2409, 0.1048], ["S", "2i", 0.18, 0.811, 0.9145], ["Cl", "2i", 0.0596, 0.1409, 0.6044], ["Cl", "2i", 0.1574, 0.6371, 0.3064], ["Cl", "2i", 0.1819, 0.5361, 0.6308]], "relaxed_in": "r²SCAN+rVV10", "starting_structure": "a measured one from the Crystallography Open Database"}, "ground_state": {"method": "r²SCAN+rVV10", "program": "dft", "energy_above_hull_meV_per_atom": 287, "magnetic_order": "none"}, "notes_on_the_results": {"notes": ["Holes, whose edge lies at the zone-boundary point k = (0.5, 0, −0.5): 16.0 mₑ at 5° from [101], 52 at 21° from [110] and 130 at 30° from the normal to the ac plane, with a harmonic mean of 33.4. Their density-of-states mass, with all bands and valleys, is 11.0 mₑ. At the edge's own wavevector, the next band lies 0.32 eV lower. Among the states within 0.1 eV of the edge, that vertical distance falls to about 0.15 eV.", "The remaining notes are on the crystal's structure and ground state.", "Its volume ends 5% smaller than in the measured structure from which it began. The calculation leaves out thermal and zero-point expansion."], "on_the_method": {"known_error": "We have no test on crystals of molecules or on bands as narrow as its electrons' and holes', whose masses depend strongly on the functional, and whose real carriers often hop as small polarons."}}, "run_times": {"this_property": ["r²SCAN+rVV10 single point with band energies, 5 runs (64 atoms, 18 k-points): from 10 s (bands at 1 k-point) to 73 s (bands at 320 k-points) on 16 vCPUs (AMD EPYC), summing to 3.2 min.", "BoltzTraP2, band interpolation and Boltzmann transport (64 atoms, 8 bands, 197 irreducible k-points): 5 s on 4 vCPUs (Intel Xeon).", "Together these used 51 vCPU-minutes."]}}